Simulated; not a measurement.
{"reaction": "PH2(iPr) → PH + C3H8", "what": "Reductive elimination of H–iPr from isopropylphosphine, in the gas", "ligands": {"iPr": "isopropyl"}, "about": "Each species is calculated as one uncharged molecule in vacuum, in its lowest form found, whatever its form in a real solid, liquid or vapour. Molecules are chosen to fill series, and some have never been made.", "series": ["Reductive elimination of H–iPr from MH2(iPr), in the gas", "Reductive elimination of H–X from PH2X, in the gas"], "method": {"program": "The DFT code, in Gaussian basis sets, with all electrons and scalar relativity (X2C).", "structures": "Shapes, conformers and spins were searched with the learned potential OrbMol-v2. The lowest few of each spin were then relaxed in PBE0-D3(BJ), which also gave the harmonic vibrations. That used x2c-TZVPPall on C and H, and the energies' basis on other atoms.", "energies": "Single points on those structures, each with a search for lower electronic states, in x2c-TZVPPall (quadruple zeta from K on) with added diffuse functions, and with no counterpoise correction. Open shells are unrestricted, and so is a singlet where that lowers it. Each species has the spin that is lowest in ωB97M-V, which is the main method. ωB97M(2) is a double hybrid.", "CCSD(T)": "On restricted Hartree–Fock orbitals, in x2c-TZVPPall, plus MP2's change on going to x2c-QZVPPall with added diffuse functions. Hf to Hg instead have cc-pwCVTZ-PP and cc-pwCVQZ-PP, with core potentials. The valence is correlated, with any shells just under it, and the rest is frozen. It isn't extrapolated to a complete basis.", "thermal_terms": "An ideal gas at 1 bar, of rigid rotors with PBE0-D3(BJ)'s unscaled harmonic vibrations. The entropy of modes under about 100 cm⁻¹ is damped by Grimme's formula. Only one conformer counts, so entropies and free energies of floppy molecules are rough. All the methods share these terms, and the spin–orbit shift.", "charges_and_bond_orders": "Intrinsic charges and spin populations come from the DFT code's own form of intrinsic atomic orbitals, and bond orders are Wiberg–Mayer indices in similar orbitals.", "spin_orbit_coupling": "Only degenerate radicals' first-order lowering is counted, from their PBE0 orbitals, or for a free atom from the DFT code's built-in PBE atom."}, "check_against_measurements": "This reaction counts as unchecked, as the check had too few cases like it. On 16 measured enthalpies of reductive elimination (of H2, CH4, SiH4 or a halogen, mostly from groups 13 and 14), ωB97M-V is off by a mean of 11 kJ/mol (3.7%), and passes the marks that were set beforehand.", "check_of_the_search": "Of 139 random reactions that were searched again, with 2.5 times the effort and other random starts, 0 of 263 species and 2 of 32 saddles came out over 4 kJ/mol lower. The largest fall in a barrier was 41 kJ/mol (13%). The reaction enthalpies moved by a mean of 0.1 kJ/mol (0.04%). That leaves out 1 whose repeat hadn't ended.", "products_less_reactants": {"enthalpy_at_298_K_kJ_per_mol": {"ωB97M-V": 202.3, "PBE0-D3(BJ)": 194.1, "r²SCAN-D4": 187.1, "ωB97M(2)": 196.8, "CCSD(T)": 187.9}, "agreement": "The 5 values agree on its sign. They span 15 kJ/mol, or 8% of ωB97M-V's.", "its_parts_kJ_per_mol": {"ωB97M-V electronic energy": 204.9, "spin–orbit shift": 0.0, "PBE0-D3(BJ) zero-point energy": -6.9, "heating to 298 K": 4.4}, "PBE0-D3(BJ)_entropy_at_298_K_J_per_mol_K": 141, "ωB97M-V_Gibbs_energy_at_1_bar_kJ_per_mol": {"298 K": 160, "500 K": 132, "700 K": 104}, "D3(BJ)_dispersion's_part_of_PBE0's_value_kJ_per_mol": 9.7}, "barrier": {"path": "One step, in the reactant's spin, in which a hydrogen moves from the centre to the ligand, which leaves. No other mechanism was searched, and one may be faster. No saddle in the product's spin was searched, nor the crossing to it, so the real rate may be higher or lower by powers of ten.", "no_result": "The learned potential OrbMol-v2 found a saddle point, but neither PBE0-D3(BJ) nor ωB97M-V gave one from it that joins these reactants and products. That doesn't show that there is none."}, "species": [{"species": "PH2(iPr)", "name": "isopropylphosphine", "formula": "C3H9P", "spin": "singlet", "starts_relaxed": {"by the learned potential": 24, "by DFT, until clearly higher": 2}, "in_PBE0-D3(BJ)": {"bonds_to_the_centre": [{"ligand": "H", "count": 2, "distances_Å": {"P–H": 1.421}, "bond_order": 0.98, "relaxed_force_constant_N_per_m": 327, "ligand's_intrinsic_charge_e": -0.01}, {"ligand": "iPr", "count": 1, "distances_Å": {"P–C": 1.862}, "bond_order": 0.97, "relaxed_force_constant_N_per_m": 260, "ligand's_intrinsic_charge_e": -0.12}], "angles_degrees": {"C–P–H": [97, 98], "H–P–H": [93]}, "centre's_charge_e": {"intrinsic": 0.15, "Bader": 1.45}, "dipole_moment_D": 1.33, "highest_filled_level_eV": -7.08, "orbital_gap_eV": 6.82, "zero_point_energy_kJ_per_mol": 292.7, "entropy_at_298_K_J_per_mol_K": 323, "strongest_harmonic_infrared_bands_[cm⁻¹,km/mol]": [[2378, 50], [2390, 68], [3035, 64], [3105, 52], [3124, 39]], "atoms_Å": "P 0.000 0.000 0.000; H -0.527 -0.908 -0.958; H -0.457 1.140 -0.718; C -1.233 1.043 2.238; C -1.409 -0.072 1.215; C -2.788 -0.035 0.578; H -1.331 2.024 1.763; H -1.999 0.977 3.014; H -0.256 1.002 2.721; H -1.278 -1.032 1.727; H -2.938 0.904 0.040; H -3.570 -0.110 1.340; H -2.927 -0.851 -0.131"}}, {"species": "PH", "name": "phosphorus monohydride", "formula": "HP", "spin": "triplet", "⟨S²⟩_in_ωB97M-V": 2.004, "spins_tried": ["singlet", "triplet"], "starts_relaxed": {"by the learned potential": 18, "by DFT, until clearly higher": 2}, "in_PBE0-D3(BJ)": {"bonds_to_the_centre": [{"ligand": "H", "count": 1, "distances_Å": {"P–H": 1.427}, "bond_order": 1.0, "relaxed_force_constant_N_per_m": 323, "ligand's_intrinsic_charge_e": 0.02}], "centre's_charge_e": {"intrinsic": -0.02, "Bader": 0.52}, "centre's_intrinsic_spin_population": 2.04, "dipole_moment_D": 0.44, "highest_filled_level_eV": -7.4, "orbital_gap_eV": 4.52, "zero_point_energy_kJ_per_mol": 14.2, "entropy_at_298_K_J_per_mol_K": 196, "strongest_harmonic_infrared_bands_[cm⁻¹,km/mol]": [[2372, 63]], "atoms_Å": "P 0.000 0.000 0.000; H -0.622 0.498 1.184"}}, {"species": "C3H8", "name": "propane", "formula": "C3H8", "smiles": "CCC", "spin": "singlet"}], "run_times": ["search over shapes, conformers and spins, with the learned potential OrbMol-v2, 3 runs (2 to 13 atoms): 17 to 26 s each on 4 vCPUs (AMD EPYC).", "PBE0-D3(BJ) relaxations and vibrations, in the DFT code, 3 runs (2 to 13 atoms): 7 to 75 s each on 4 vCPUs (AMD EPYC).", "single points in four functionals, with PBE0's charges and bond orders, in the DFT code, 3 runs (2 to 13 atoms): 8 to 78 s each on 4 vCPUs (AMD EPYC).", "CCSD(T) in a triple-zeta basis, and MP2 in a quadruple-zeta one, in the DFT code (13 atoms): 32 s on 16 vCPUs (AMD EPYC).", "CCSD(T) in a triple-zeta basis, and MP2 in a quadruple-zeta one, in the DFT code (2 atoms): 4 s on 4 vCPUs (AMD EPYC).", "CCSD(T) in a triple-zeta basis, and MP2 in a quadruple-zeta one, in the DFT code (11 atoms): 12 s on 8 vCPUs (AMD EPYC).", "search for the saddle point, with the learned potential OrbMol-v2 (13 atoms): 210 s on 4 vCPUs (AMD EPYC).", "PBE0-D3(BJ) saddle search and vibrations, in the DFT code (13 atoms): 530 s on 4 vCPUs (AMD EPYC).", "ωB97M-V saddle search, relaxations and vibrations, in the DFT code (13 atoms): 176 s on 8 vCPUs (AMD EPYC)."]}